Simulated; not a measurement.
{"formula": "Sr2NdTaO6", "space_group": "P2_1/c", "property": "point defect", "of": {"defect": "Mg on Nd's site"}, "method": {"name": "r²SCAN supercell at one k-point, searched from several starting structures in PBEsol, corrected for its size, and set against HSE06's band edges", "program": "VASP 6.6.1, with our DFT code for the band edges and the permittivity, and pydefect 0.10.1 for the correction", "known_error": "Twenty-four acceptors' levels were 0.26 eV from measured ones on average, and mostly too deep, and localised holes were up to 0.8 eV too deep; formation energies were 0.5 eV off for Schottky and Frenkel pairs, nearly all in halides, and a like calculation of neutral oxygen vacancies was 0.8 eV off."}, "notes": ["Charges from +1 to −1 were calculated, in a supercell of 80 atoms whose images lie 11.7 Å apart. There, at one mean-value k-point, away from Γ, VASP relaxed nine defect structures with PBEsol, and then, with r²SCAN, the best at each charge that the defect held. A relaxation stops, often at its first step in the second functional, once it is predicted to gain under 4 meV more in the first or 8 meV in the second, and that gain is counted. One that runs out of steps may have up to 50 meV left. The size correction (after Kumagai and Oba) uses a static permittivity of 27 to 36 by axis.", "This Mg has no valence electron left to give once the defect's charge is −1, so at +1 the further holes are on the host's atoms. Only the nearest neighbours are listed, so longer bonds may be left out. In such a compound of Ta, HSE06's gap may be too wide as well as too narrow, and the levels' depths err with it. The edges' error also passes into the formation energies of charged states, and of those with a shallow or localised carrier.", "The remaining notes are on the crystal's structure and ground state.", "Nd is calculated as trivalent, with its 4f electrons held in the core, so their moment and levels are left out. Its PAW file is pslibrary's, regenerated with an added f projector that was set by agreement with VASP.", "The gap in r²SCAN is usually too narrow, but the 4f levels that are left out, above all Pr's and Tb's, can really lie inside a wide gap, and make the real one narrower still.", "The ground state's values with spin–orbit coupling are our DFT code's without it, plus the changes that VASP finds in r²SCAN, since our DFT code can't add it with our PAW files that hold 4f electrons in the core."], "caution": "Some of these results are doubtful; see the notes after them.", "structure": {"cell": {"a": 5.871, "b": 6.015, "c": 10.203, "beta": 124.82}, "sites": [["Sr", "4e", 0.2604, 0.0443, 0.7487], ["Nd", "2a", 0, 0, 0], ["Ta", "2d", 0.5, 0, 0.5], ["O", "4e", 0.1772, 0.0352, 0.2722], ["O", "4e", 0.2735, 0.6863, 0.0469], ["O", "4e", 0.3732, 0.2729, 0.555]], "relaxed_in": "r²SCAN", "starting_structure": "a measured one from the Crystallography Open Database"}, "values": {"host_band_gap_eV": 5.27, "stable_charges": [1, 0, -1], "transition_levels": [{"charges": "+1/0", "above_valence_band_eV": null, "below_conduction_band_eV": null}, {"charges": "0/-1", "above_valence_band_eV": 1.13, "below_conduction_band_eV": 4.14, "kind": "hole localised at the defect"}], "formation_energy_with_fermi_level_at_valence_band_top_eV": {"+1": 1.55, "0": 2.02, "-1": 3.15}, "formation_energy_with_fermi_level_in_mid_gap_eV": 0.52, "growth_for_these_energies": {"favours_the_defect": "most", "chemical_potentials_from_elements_at_0_K_eV": {"Mg": -5.33, "Nd": -7.39}, "in_equilibrium_with": ["O₂ gas at 1000 K and 1 bar", "solid Nd₂O₃ from the Materials Project", "solid SrO from the Materials Project", "solid Sr₃MgTa₂O₉ from our own calculations"]}, "unpaired_electrons_outside_4f_shells": {"+1": 0, "0": 1, "-1": 0}, "capture_of_a_carrier": {"charge_before": 0, "captures": "electron", "zero_phonon_line_eV": 4.14, "relaxation_energy_eV": 1.32, "mean_phonon_energy_meV": 48, "huang_rhys_factor": 27.8, "classical_barrier_to_nonradiative_capture_eV": 1.5, "emission_peak_if_radiative_eV": 2.81, "emission_width_at_300_K_eV": 0.69}}, "ground_state": {"method": "r²SCAN", "program": "our DFT code", "energy_above_hull_meV_per_atom": 0, "magnetic_order_without_4f_moments": "none"}, "notes_on_the_results": {"notes": ["Aligned by the mean electrostatic potential, HSE06's valence-band top lies 0.75 eV below r²SCAN's, and its conduction-band bottom 0.28 eV above r²SCAN's, whose gap is 4.25 eV with the supercell's settings. These values leave out spin–orbit coupling, which narrows the ground state's gap by 0.06 eV. The 4f electrons of Nd are held in the core, so any band edge, level or trapping that they would bring is left out. Unless it is said below, a deep level stays put while those edges move, so its depth changes by that edge's shift.", "The level (+1/0) isn't settled, since if the localised hole comes out too deep, it comes out too near the valence band. The crossing (+1/−1) doesn't depend on that, and lies 0.80 eV above the valence-band top. At the level (0/−1) the hole is localised on a single O (one with 1 Mg, 3 Sr and 1 Ta neighbours). Its energy is taken from the orbital that it empties, in the distorted cell with that orbital filled, since r²SCAN would spread it out, and moves with the valence-band top from r²SCAN to HSE06.", "At a charge of −1, it has 6 O at 2.22 to 2.27 Å, where Nd had 6 O at 2.35 Å. At a charge of +1, it has 6 O at 2.06 to 2.45 Å, where Nd had 6 O at 2.35 Å, and one O atom has moved 0.9 Å towards the defect's site, and two O have formed a bond of 1.53 Å. At a charge of 0 the defect has the localised hole. 73% of its orbital is on one O, with 14% on another O nearby. The first O's bond to Ta, of 2.00 Å, lengthens by 0.25 Å, its bond to Mg, of 2.22 Å, hardly changes, and its 3 bonds to Sr, of 2.51 to 3.16 Å, change by between −0.01 and +0.11 Å. Farther out, one O at 2.79 Å moves most, by 0.27 Å inwards.", "At a charge of 0 the defect can capture an electron from the conduction-band bottom, which frees 4.14 eV. The atoms then move, by 3.9 amu^½ Å in mass-weighted distance, and give 1.32 eV to phonons, so the emission peaks at 2.81 eV. Of that relaxation, 0.37 eV is the correction for the cell's size, mostly for the ions' polarisation beyond it. The motion and its forces are only those within the cell. By the forces that set off that motion, the phonons' mean energy is 48 meV, and so the Huang–Rhys factor is 28. That makes the band 0.59 eV wide at half its height in the cold, and 0.69 eV at 300 K. The two states' parabolas cross 1.5 eV up, which is the classical barrier to capture without light. Any error in HSE06's gap passes into these energies. Stiff modes rule the phonons' mean energy, so the Huang–Rhys factor is a lower bound. In our tests in GaN, this method's emission peaks were 0.15 to 0.9 eV too low.", "By this method a hole also traps itself in the perfect crystal, by 0.74 eV, so no more than the rest of its depth binds it to the defect.", "These numbers aren't settled, and are only for information. Counted from the valence-band top, the runs put the level (+1/0) at 0.47 eV.", "O₂ is taken as no richer than at 1000 K and 1 bar, and all else is at 0 K. With the Fermi level less than 2.12 eV below the conduction-band bottom its energy is below zero, so it would form until it had pushed the Fermi level back."]}, "run_times": {"this_property": ["Our DFT code, r²SCAN single point (20 atoms, 36 k-points): 9 s on 4 vCPUs (Intel Xeon 6975P-C).", "Our DFT code, HSE06 single point with band energies (20 atoms, 24 k-points, bands at 4 k-points): 97 s on 16 vCPUs (AMD EPYC).", "Our DFT code, r²SCAN single point with band energies (20 atoms, 64 k-points, bands at 4 k-points): 29 s on 4 vCPUs (AMD EPYC).", "Our DFT code, r²SCAN DFPT Γ-point phonons, permittivity and Born charges with their ground state (20 atoms, 36 k-points, 144-point k-mesh for the field's response in a reduced basis): 9.6 min on 16 vCPUs (AMD EPYC).", "pydefect, finite-size charge corrections, 15 runs: 2 to 3 s each on 4 vCPUs (AMD EPYC), summing to 33 s.", "Its runs, timed or not, include those on the perfect crystal, and any on an element, but not those behind its hull of competing phases."]}}